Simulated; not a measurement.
{"formula": "ZrTi3Se8", "space_group": "R-3m", "property": "band gap", "method": {"name": "HSE06, without phonons or spin–orbit coupling, but for the values that name the coupling", "program": "dft", "known_error": "In our tests on 27 semiconductors to which it gave under 1 eV, HSE06 missed the measured gap by 0.2 eV on average."}, "notes": ["The change that spin–orbit coupling makes to the gap is from HSE06 made self-consistent with it.", "In our tests on 16 gaps under 4 eV, HSE06 with the coupling was 0.2 eV narrower than measured on average, and it can be 1 eV narrower in an ionic crystal."], "caution": "Some of these results are doubtful; see the notes after them.", "structure": {"cell": {"a": 7.22, "c": 18.859}, "sites": [["Zr", "3a", 0, 0, 0], ["Ti", "9e", 0.5, 0, 0], ["Se", "6c", 0, 0, 0.2539], ["Se", "18h", 0.1605, 0.8395, 0.5848]], "relaxed_in": "r²SCAN+rVV10", "starting_structure": "a calculated one from the Alexandria database"}, "values": {"band_gap_eV": 0.12, "gap_type": "direct", "valence_top_at": "Γ", "conduction_bottom_at": "Γ", "least_direct_gap_eV": 0.12, "band_gap_with_spin_orbit_eV": 0.0}, "ground_state": {"method": "r²SCAN+rVV10", "program": "dft", "energy_above_hull_meV_per_atom": 26, "band_gap_eV": 0.0, "magnetic_order": "none"}, "notes_on_the_results": {"notes": ["With the coupling, the bands touch or nearly do, so any gap is under 0.05 eV.", "The real crystal may still have a narrow gap.", "The remaining notes are on the crystal's structure and ground state.", "The crystal's relaxation began in space group C2/m with 12 atoms in the primitive cell, and ended within 0.03 Å of the higher symmetry of space group R-3m.", "The ground state's bands, in r²SCAN+rVV10, touch or overlap only slightly, and that functional can close a real gap."]}, "run_times": {"this_property": ["HSE06 single point with band energies, 9 runs (12 atoms): from 24 s (16 k-points, bands at 6 k-points) to 56 s (60 k-points, bands at 6 k-points) on 16 vCPUs (AMD EPYC), summing to 5.8 min.", "HSE06 single point, 3 runs (12 atoms): from 12 s (16 k-points) to 36 s (60 k-points) on 16 vCPUs (AMD EPYC), summing to 68 s.", "r²SCAN+SOC single point with band energies (12 atoms, 105 k-points, with a search for the band edges over many further k-points): 72 s on 16 vCPUs (AMD EPYC).", "HSE06+SOC single point with band energies (12 atoms, 36 k-points, bands at 2 k-points): 3.5 min on 32 vCPUs (AMD EPYC).", "r²SCAN single point (12 atoms, 36 k-points): 8 s on 4 vCPUs (AMD EPYC).", "r²SCAN single point (12 atoms, 336 k-points): 14 s on 16 vCPUs (AMD EPYC).", "r²SCAN single point with band energies, 3 runs (12 atoms, 180 k-points): from 10 s (bands at 11 k-points) to 19 s (bands at 239 k-points) on 16 vCPUs (AMD EPYC), summing to 40 s.", "Together these used 4.3 vCPU-hours."]}}